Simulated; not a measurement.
{"formula": "KCl", "space_group": "Fm-3m", "property": "the optical frequencies, with the atoms that move in each", "method": {"name": "lattice dynamics at Γ, starting from the crystal as relaxed in LDA", "program": "our DFT code", "run_in": "LDA", "as_run": ["Our DFT code calculated the vibrations at Γ by perturbation theory in LDA, for the relaxed crystal."], "in_general": "The harmonic frequencies at the zone centre of the primitive cell are calculated in the ground state's own method and magnetic order, for a metal or an insulator. They leave out the longitudinal shift, anharmonicity and the rest of the zone, so they can't show that a crystal is stable. Against 15 or more crystals' measurements, r²SCAN's and HSE06's highest frequency was typically 2 or 3% off, more if soft. Our DFT code gives the force constants, or VASP the forces on displaced atoms, from which our own scripts take them. The scripts impose the crystal's symmetry and the acoustic sum rule, and find the modes."}, "notes": ["Our DFT code calculated the vibrations at Γ by perturbation theory in LDA, for the relaxed crystal."], "structure": {"cell": {"a": 6.076}, "sites": [["K", "4a", 0, 0, 0], ["Cl", "4b", 0.5, 0.5, 0.5]], "relaxed_in": "LDA", "starting_structure": "a measured one from the Crystallography Open Database"}, "values": {"lowest_optical_vibration_at_Γ_in_cm⁻¹": 161, "highest_vibration_at_Γ_without_the_longitudinal_shift_in_cm⁻¹": 161}, "notes_on_the_results": {"notes": ["Optical vibrations at Γ in cm⁻¹: 161 (×3). Its kinetic energy is 52% Cl and 48% K. In a polar crystal these are the transverse frequencies.", "Each element's frequency in cm⁻¹, if one of its atoms moved in every primitive cell, all in step, with the other atoms held, as a root mean square over sites and directions: K 111 and Cl 117. The root mean square of all the frequencies at Γ, with the three acoustic ones as zero, is 114 cm⁻¹."]}, "run_times": {"this_calculation": ["Our DFT code, LDA DFPT Γ-point phonons with their ground state (2 atoms, 6×6×6 k-mesh): 2 s on 4 vCPUs (Intel Xeon)."]}}